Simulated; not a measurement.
{"formula": "BaNd2ZnO5", "space_group": "I4/mcm", "property": "the electronic and static permittivities, Born charges and optical vibrations at Γ", "method": {"name": "the dielectric response, starting from the crystal as relaxed in PBE+D3", "program": "our DFT code", "run_in": "PBE+D3", "as_run": ["Our DFT code calculated the response to a field and the vibrations at Γ by perturbation theory in PBE+D3, for the relaxed crystal. The k-mesh may be coarse for the vibrations. It wasn't refined further, since a small error in their forces would change the static permittivity by under 4%."], "by_quantity": ["birefringence: PBE+D3, of the electrons alone, at long wavelengths; in size", "refractive index: PBE+D3, of the electrons alone, at long wavelengths"], "in_general": "Perturbation theory gives the electronic permittivity and, except in most magnets, the Born charges. Where it can't take the ground state's functional, another stands in. Harmonic vibrations give the ions' part. Against measurements, r²SCAN's electronic permittivity was typically 5% off (HSE06's 2%), at worst 31% high or 66% low, and the top frequency 3%. Across 120 crystals, r²SCAN's static permittivity was typically 4% off below 20, and 21% above. Our DFT code gives the electrons' response and force constants. A repeat uses VASP. Our own scripts take slopes where runs give only forces or Berry phases, impose symmetry and sum rules, find the modes, and apply Gonze and Lee's formulas.", "caveats": ["Our PAW files hold the 4f electrons of Nd in the core, as those of a trivalent ion, so its 4f moments and levels are left out unless a method treats that shell by name."]}, "caution": "Some of these results are doubtful; see the notes after them.", "values": {"electronic_permittivity": 4.81, "static_permittivity": 27.2, "refractive_index": 2.193, "birefringence": 0.021, "lowest_optical_vibration_at_Γ_in_cm⁻¹": 73, "highest_vibration_at_Γ_without_the_longitudinal_shift_in_cm⁻¹": 638, "highest_vibration_at_Γ_with_the_longitudinal_shift_in_cm⁻¹": 646}, "structure": {"cell": {"a": 6.762, "c": 11.583}, "sites": [["Ba", "4a", 0, 0, 0.25], ["Nd", "8h", 0.1726, 0.6726, 0], ["Zn", "4b", 0, 0.5, 0.25], ["O", "4c", 0, 0, 0], ["O", "16l", 0.1454, 0.6454, 0.3687]], "relaxed_in": "PBE+D3", "starting_structure": "a measured one from the Crystallography Open Database"}, "notes_on_the_results": {"notes": ["Our DFT code calculated the response to a field and the vibrations at Γ by perturbation theory in PBE+D3, for the relaxed crystal. The k-mesh may be coarse for the vibrations. It wasn't refined further, since a small error in their forces would change the static permittivity by under 4%.", "Electronic permittivity ε∞, with the ions held: 4.84 in the plane of a and b and 4.75 along c, with a mean of 4.81. Well below the gap and above the vibrations, the mean gives a refractive index of 2.193, and the birefringence is 0.021, with the lower index for a field along c.", "Born charges in e, as means over directions: Ba +2.75 (principal values +2.56, +2.56 and +3.13), Nd +4.00 (principal values +3.52, +4.00 and +4.47), Zn +2.01 (principal values +1.69, +1.69 and +2.65), O1 −2.66 (principal values −2.98, −2.98 and −2.02), O2 −2.52 (principal values −3.07, −2.29 and −2.21).", "Static permittivity, with the ions free and the cell held: 27.9 in the plane of a and b and 25.9 along c, with a mean of 27.2. Of the 22.4 that the ions add to the mean, 9.12 comes from the vibration at 175 cm⁻¹ (kinetic energy 60% O and 37% Nd), 3.27 from that at 102 cm⁻¹ (71% Ba and 14% O) and 2.03 from that at 199 cm⁻¹ (74% O and 20% Nd). The lowest vibration that adds 0.1 or more is at 97 cm⁻¹ (69% Ba and 28% Nd), and adds 0.66. The polar vibrations' mean frequency, weighted by what each adds and taken over inverse squares, is 156 cm⁻¹.", "Optical vibrations at Γ, without the longitudinal shift, run from 73 to 638 cm⁻¹, and number 51. The lowest one's kinetic energy is 78% Ba and 20% Nd, and the highest one's 99% O. With the field that a long polar wave brings, the highest frequency in any direction is 646 cm⁻¹, and that vibration's kinetic energy is 88% O."]}, "run_times": {"this_calculation": ["Our DFT code, PBE+D3 DFPT Γ-point phonons, permittivity and Born charges with their ground state (18 atoms, 32 k-points, 64-point k-mesh for the field's response in a reduced basis): 3.1 min on 16 vCPUs (Intel Xeon)."]}}